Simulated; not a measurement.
{"formula": "Sr2BiIrO6", "space_group": "R-3", "property": "electronic permittivity and Born charges", "method": {"name": "HSE06 perturbation theory, with the ions held, on the structure from r²SCAN, in its magnetic order", "program": "dft", "known_error": "In our tests of HSE06 on 15 magnetic insulators, beside four in which it gave no value or didn't finish, the electronic permittivity was typically 6% from the measured one, and no crystal's mean error was much over 10%, except in two compounds of Eu, whose values were 20 and 51% too high, but no tested crystal had a moment on a 4d or 5d metal."}, "notes": ["The indices and the reflectance, at normal incidence, hold well below the gap and above the vibrations, and the polarisability is by Clausius and Mossotti's relation. A single permittivity is a mean over directions, and the single index and the reflectance follow from the mean electronic permittivity. The principal indices are listed lowest first, and the birefringence is their spread.", "Tensors have x along a and y in the plane of a and b, and a Born tensor is that of the atom at its site's listed position, with a row for each direction of the field.", "The structure's stability wasn't tested in HSE06.", "The remaining notes are on the crystal's structure and ground state.", "With spin–orbit coupling a gap in r²SCAN is usually too narrow, so it needn't be nearer the real one than the gap without.", "The magnetic orders were compared without spin–orbit coupling, which is strong on Ir, and can change which is lowest.", "r²SCAN can choose the wrong magnetic order, or give one to a crystal that really has none."], "caution": "Some of these results are doubtful; see the notes after them.", "structure": {"cell": {"a": 5.995, "c": 13.779}, "sites": [["Sr", "6c", 0, 0, 0.2599], ["Bi", "3a", 0, 0, 0], ["Ir", "3b", 0, 0, 0.5], ["O", "18f", 0.0343, 0.432, 0.2475]], "relaxed_in": "r²SCAN", "starting_structure": "a calculated one, made by putting other elements into a structure from the Materials Project or the Crystallography Open Database and relaxing it with the learned potential PET-OMat"}, "values": {"electronic_permittivity": 7.92, "refractive_index": 2.81, "principal_refractive_indices": [2.778, 2.832, 2.832], "birefringence": 0.054, "reflectance_below_the_gap": 0.226, "electronic_polarisability_Å3_per_formula_unit": 23.8, "electronic_permittivity_tensor": [[8.02, 0, 0], [0, 8.02, 0], [0, 0, 7.72]], "born_charges_e": [{"site": "Sr", "mean": 2.58, "tensor": [[2.57, 0.13, 0], [-0.13, 2.57, 0], [0, 0, 2.59]]}, {"site": "Bi", "mean": 6.43, "tensor": [[6.93, -1.18, 0], [1.18, 6.93, 0], [0, 0, 5.42]]}, {"site": "Ir", "mean": 7.69, "tensor": [[7.67, 0.67, 0], [-0.67, 7.67, 0], [0, 0, 7.74]]}, {"site": "O", "mean": -3.21, "tensor": [[-3.9, -1.39, 1.81], [-1.47, -2.68, 1.29], [2.1, 1.38, -3.06]]}]}, "ground_state": {"method": "r²SCAN", "program": "dft", "energy_above_hull_meV_per_atom": 52, "magnetic_order": "antiferromagnetic"}, "notes_on_the_results": {"notes": ["Where the gap without exact exchange is narrow or closed, as it is here, HSE06's electronic permittivity can be far off. In our test on PbS, as HSE06 relaxed it, it was 24% too low.", "Spin–orbit coupling closes the gap in r²SCAN, so these values, which leave it out, may be far off.", "The remaining notes are on the crystal's structure and ground state.", "Without a U, the gap in r²SCAN of a compound with moments on an open d shell can be several times too narrow."]}, "run_times": {"this_property": ["HSE06 single point (20 atoms, 32 k-points, spin-polarised): 38 s on 16 vCPUs (AMD EPYC).", "HSE06 DFPT permittivity and Born charges with their ground state (20 atoms, 32 k-points, further k-points of its own for the field's response, spin-polarised): 18 min on 32 vCPUs (AMD EPYC).", "Together these used 9.9 vCPU-hours."]}}